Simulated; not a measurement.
{"formula": "HfCu6Ga6", "space_group": "Immm", "property": "orbital make-up of the electronic states", "method": {"name": "r²SCAN, with Löwdin's projections of the states", "program": "our DFT code", "known_error": "In our tests on 61 crystals, our DFT code and VASP agreed within 0.05 eV on a centre and 1 point on a share nine times in ten, but another choice of orbitals often changes a share by 10 to 60% of itself, and typically moves a centre by 0.1 eV, or by 0.3 for an early metal's d and 0.7 for a metal's p."}, "notes": ["Our DFT code projects the states on free atoms' orbitals, made orthogonal by Löwdin's method, and our own script averages over energy, so counts and shares are approximate.", "A shell's centre is the mean energy of the middle 80% of its filled states, over all its element's atoms, and its marks are the means around their 10% and 90% points. Its count includes its share of the bonds, so a formally empty shell has one too.", "Energies are from the Fermi level, and states are counted down to −12 eV, or −17 for Hf 5d, Ga 4s and Ga 4p. A shell may have gaps between its marks, so its centre is a mean and needn't be a level. Weight in a distant band can pull a mark far out, and the centre too.", "Densities of states are of both spins, and are converged to about 5%, except beside narrow peaks and in dips. Those at the Fermi level are averaged over about 0.1 eV, so beside a steep edge they take in its tail.", "The rest of the states lies in shells that aren't named, such as most elements' outer s, or in no orbital, as between the atoms. Most metals' empty p shells aren't projected on, so their neighbours' counts and shares take in part of that weight.", "These states are calculated without spin–orbit coupling, which would split Hf 5d."], "values": {"filled_shells": {"Hf 5d": {"electrons_per_atom": 3.3, "centre_eV": -2.5, "lower_mark_eV": -7.0, "upper_mark_eV": -0.4}, "Cu 3d": {"electrons_per_atom": 9.7, "centre_eV": -3.73, "lower_mark_eV": -5.0, "upper_mark_eV": -2.5}, "Ga 4s": {"electrons_per_atom": 1.2, "centre_eV": -6.91, "lower_mark_eV": -10.4, "upper_mark_eV": -2.1}, "Ga 4p": {"electrons_per_atom": 2.4, "centre_eV": -4.05, "lower_mark_eV": -8.7, "upper_mark_eV": -0.9}}, "states_at_the_fermi_level_per_eV_per_atom": 0.21, "mean_states_per_eV_per_atom_in_ranges_from_the_fermi_level": {"−1.5 to 0 eV": 0.36, "−0.3 to 0 eV": 0.25, "0 to 0.3 eV": 0.2, "0 to 1.5 eV": 0.23}, "shares_at_the_fermi_level_percent": {"Ga 4p": 43, "Hf 5d": 25, "Cu 3d": 15, "Ga 4s": 8, "the rest": 9}, "states_at_the_fermi_level_per_eV_per_atom_of_its_element": {"Hf 5d": 0.69, "Cu 3d": 0.069, "Ga 4s": 0.035, "Ga 4p": 0.2}}, "structure": {"cell": {"a": 5.101, "b": 8.271, "c": 8.518}, "sites": [["Hf", "2a", 0, 0, 0], ["Cu", "4h", 0, 0.2567, 0.5], ["Cu", "8k", 0.25, 0.25, 0.25], ["Ga", "4g", 0, 0.3456, 0], ["Ga", "4i", 0, 0, 0.3411], ["Ga", "4j", 0.5, 0, 0.1711]], "relaxed_in": "r²SCAN", "starting_structure": "a calculated one from the Alexandria database"}, "ground_state": {"method": "r²SCAN", "program": "our DFT code", "energy_above_hull_meV_per_atom": 0, "magnetic_order": "none"}, "notes_on_the_results": {"notes": ["Within 1.5 eV of the Fermi level the density of states, per eV and atom and averaged over about 0.1 eV, is highest (0.52) at the lower end of that range. Within 1.5 eV of the Fermi level it is lowest (0.20) at +0.10 eV."]}, "run_times": {"this_property": ["Our DFT code, r²SCAN single point with density of states (13 atoms, 8×8×8 k-mesh, 15×15×15 k-mesh for the density of states): 69 s on 16 vCPUs (AMD EPYC)."]}}